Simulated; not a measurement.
{"formula": "CsMn2P2", "space_group": "I4/mmm", "property": "optical response and colour of a metal", "method": {"name": "r²SCAN", "program": "dft", "known_error": "In our tests on 21 metals, its reflectance near 633 nm missed the measured one by 4 percentage points in the median, but by 19 to 28 in copper, TiN and AuAl₂, and in an earlier test by 38 in VN."}, "notes": ["The spectrum is that of independent particles, without local fields or spin–orbit coupling. The free electrons' damping isn't calculated, but taken as 0.1 eV. The transitions between bands are smeared by 0.1 eV, and their lifetimes, which would smooth peaks and dips, are left out.", "A reflectance is a flat surface's at normal incidence, and the colour is that of its mirror reflection in daylight. They and ε are means over polarisations. The film is free-standing and has that mean ε, and the sunlight is AM1.5G. The sphere is far smaller than the wavelength, and a value for a range is a mean over photon energy. The dip is the lowest clear local minimum from 390 to 750 nm, and its place is only rough.", "These are the figures of the magnetic order that is given, and can change much with that order. The plasma energy and colour can be far off if the moments are false.", "The lowest plasmon is taken as the first energy at which ε₁ rises through zero with an ε₂ under 2, or under 5 if that zero is sharp. The strongest peak of energy loss can lie far higher. Over 8 eV ε₁ often grazes zero, so the plasmon can be many eV wide, and another zero could have counted. Its energy hasn't been tested against measurement.", "The remaining notes are on the crystal's structure and ground state.", "r²SCAN can give a metal moments that are too large, or that the real one lacks, and can choose the wrong order.", "r²SCAN's large moments on Mn made several metals' volumes over 5% too large in our tests."], "structure": {"cell": {"a": 4.178, "c": 13.954}, "sites": [["Cs", "2a", 0, 0, 0], ["Mn", "4d", 0, 0.5, 0.25], ["P", "4e", 0, 0, 0.3319]], "relaxed_in": "r²SCAN", "starting_structure": "a measured one from the Crystallography Open Database"}, "values": {"unscreened_plasma_energy_of_free_electrons_eV": 1.62, "least_unscreened_plasma_energy_over_polarisations_eV": 0.57, "polarisation_of_plasmon_and_onset": "across c", "lowest_plasmon_eV": 18.94, "interband_onset_eV": null, "reflectance_percent": {"450 nm": 26, "550 nm": 27, "633 nm": 36, "650 nm": 35}, "permittivity_at_633_nm": {"ε1": 5.4, "ε2": 12}, "dip_in_reflectance": {"wavelength_nm": 520, "reflectance_percent": 23}, "interband_ε2": {"0.5 eV": 10, "0.75 eV": 4.2, "1 eV": 2.4, "1.25 eV": 2.5, "1.5 eV": 5.1, "2 eV": 11, "3 eV": 5.4, "5 eV": 5.2}, "colour_CIELAB": {"L*": 61, "a*": 11, "b*": 5, "C*": 12}, "sunlight_absorbed_by_an_opaque_piece_percent": 70, "daylight_through_a_10_nm_film_percent": 56, "width_of_hyperbolic_range_eV": 0.0, "absorption_of_a_small_sphere_in_water_um2_per_um3": {"400 to 700 nm": 14, "700 to 1350 nm": 3.3}, "mean_interband_ε2_from_800_to_2500_nm": 4.0}, "ground_state": {"method": "r²SCAN", "program": "dft", "energy_above_hull_meV_per_atom": 0, "magnetic_order": "antiferromagnetic"}, "notes_on_the_results": {"notes": ["The DFT code found the electrons' ground state again for the spectrum, with its own PAW datasets, at the structure that an earlier build had relaxed. The spectrum's ε₁ includes, at each photon energy, the part from the empty bands above those that are summed, and from the atoms' cores where their datasets allow that.", "The free electrons' plasma energy is 1.62 eV (1.9 across c and 0.6 along c). The plasmon is given for light polarised across c, where the crystal conducts best. That polarisation's ε₁ first rises through zero at 0.70 eV, but with an ε₂ of 8.0 that is too damped to count as a plasmon. The lowest zero that is sharp, or has little loss, is the plasmon at 18.94 eV. By axis, the lowest plasmons are: none under 8 eV (a zero at 0.70 eV is too damped) across c and 0.84 eV along c.", "Up to 8 eV, the mean ε₂ of the transitions between bands has local peaks of 12 at 2.0 eV, 7.1 at 4.6 eV and 5.4 at 6.4 eV. For light polarised across c, the ε₂ of the transitions between bands is already over 1 at 0.3 eV, the lowest energy that is looked at, so no onset is given. A clear window, in which it stays under 1 just above the plasmon, is looked for only where the plasmon lies under 5 eV.", "At 633 nm, by axis, ε is 5.6 + 16i across c and 5.0 + 2.6i along c. Depending on the polarisation, it reflects 46% across c and 18% along c, a contrast of 28 points.", "Between 0.5 and 5 eV, a small sphere of it in water absorbs with its most prominent peak at 0.71 eV, where its cross-section for each volume is 36 μm² per μm³ and ε is −3.4 + 0.80i for the polarisation that absorbs most. By 5 eV that cross-section has risen further, to 54. The sphere's plasmon needs ε₁ near −3.5 and a small ε₂.", "From 0.71 eV to 0.83 eV, ε₁ is negative for one polarisation and positive for another. But to count as hyperbolic it has to be larger in size than ε₂ in both, and no such range is 0.05 eV wide. Within that stretch it comes nearest at 0.82 eV, where ε is 2.3 + 5.7i across c and −0.38 + 0.46i along c.", "ε₁ only grazes zero at the plasmon of 18.94 eV, so a small change in ε₁ would remove that crossing. At energies just above the plasmon it stays under 0.02, and it turns negative again at 19.31 eV. Its widest positive stretch after that is from 19.49 eV to the spectrum's end, at 20.09 eV."]}, "run_times": {"this_property": ["r²SCAN single point with independent-particle optics (10 atoms, 392 k-points, 89 empty bands, k·p interpolation between the k-points, spin-polarised): 76 s on 16 vCPUs (Intel Xeon)."]}}